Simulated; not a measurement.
{"formula": "TiMnCu4Zn2", "space_group": "P4/mmm", "property": "electric field gradients and quadrupole couplings", "method": {"name": "r²SCAN", "program": "dft", "known_error": "In our tests on 74 crystals, none a known magnet or with a U, 83 quadrupole couplings lay typically 10% from the measured ones, but small ones can be far off, and in four salts with nearly degenerate d orbitals Fe's Mössbauer splittings were mostly 1.6 to 3 times too large."}, "notes": ["The gradients are for atoms at rest. Vzz is the tensor's principal value of largest size. A coupling is the size of eQVzz/h, for the isotope's tabulated quadrupole moment Q (Stone, IAEA, INDC(NDS)-0833, 2021). A site's number counts its element's sites in the structure's order.", "The gradients are those of the magnetic state, whose order, uneven filling of the orbitals or slight distortion can give a site a gradient or an asymmetry that the structure's symmetry forbids. Where it makes a site's atoms differ, the largest is given. An NQR line leaves out the hyperfine field of that order, which would split it.", "The remaining notes are on the crystal's structure and ground state.", "r²SCAN can give a metal moments that are too large, or that the real one lacks, and can choose the wrong order."], "caution": "Some of these results are doubtful; see the notes after them.", "structure": {"cell": {"a": 4.233, "c": 5.789}, "sites": [["Ti", "1a", 0, 0, 0], ["Mn", "1d", 0.5, 0.5, 0.5], ["Cu", "4i", 0, 0.5, 0.2499], ["Zn", "1b", 0, 0, 0.5], ["Zn", "1c", 0.5, 0.5, 0]], "relaxed_in": "r²SCAN", "starting_structure": "a calculated one from the Open Quantum Materials Database"}, "values": {"sites": {"Ti": {"Vzz_1e21_V_per_m2": -1.33, "asymmetry": 0.0, "isotope": "49Ti", "quadrupole_coupling_size_MHz": 7.95, "highest_NQR_line_MHz": 1.7}, "Mn": {"Vzz_1e21_V_per_m2": 0.16, "asymmetry": 0.0, "isotope": "55Mn", "quadrupole_coupling_size_MHz": 1.31, "highest_NQR_line_MHz": 0.392}, "Cu": {"Vzz_1e21_V_per_m2": -0.77, "asymmetry": 0.87, "Vzz_axis": "at right angles to c", "isotope": "63Cu", "quadrupole_coupling_size_MHz": 4.07, "highest_NQR_line_MHz": 2.28}, "Zn1": {"Vzz_1e21_V_per_m2": -3.82, "asymmetry": 0.0, "isotope": "67Zn", "quadrupole_coupling_size_MHz": 11.3, "highest_NQR_line_MHz": 3.38}, "Zn2": {"Vzz_1e21_V_per_m2": 2.23, "asymmetry": 0.0, "isotope": "67Zn", "quadrupole_coupling_size_MHz": 6.57, "highest_NQR_line_MHz": 1.97}}}, "ground_state": {"method": "r²SCAN", "program": "dft", "energy_above_hull_meV_per_atom": 38, "magnetic_order": "antiferromagnetic"}, "notes_on_the_results": {"notes": ["By Löwdin's projections, Cu's d orbitals hold 9.73 electrons, and dxy + dx²−y² − (dxz + dyz)/2 − dz² is −0.02, with z along the axis of Vzz. These counts move charge from anions to cations, so they compare only between sites with like neighbours, and to about 0.03 electron. A positive imbalance makes Vzz more positive, but uneven p orbitals, which aren't counted, often outweigh it.", "At Ti, Mn, Zn1 and Zn2, a coarser mesh of k-points may change the gradient by up to a quarter, or by 0.04 × 10²¹ V/m² where it is small.", "Where the asymmetry is near 1, Vzz's sign and axis say little."]}, "run_times": {"this_property": ["r²SCAN single point with electric field gradients, 2 runs (16 atoms, spin-polarised): 14 s (432 k-points) and 32 s (968 k-points) on 16 vCPUs (AMD EPYC).", "r²SCAN single point (16 atoms, 432 k-points, spin-polarised): 22 s on 16 vCPUs (AMD EPYC).", "Together these used 18 vCPU-minutes."]}}